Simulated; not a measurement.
{"formula": "ZrSeS", "space_group": "P3m1", "property": "a U for most anions' p and metals' d shells, and the gap", "method": {"name": "ACBN0, starting from the crystal as relaxed in r²SCAN+rVV10", "program": "Octopus 16.4; Quantum ESPRESSO 7.5", "run_in": "PBEsol+U by ACBN0", "as_run": ["Octopus calculated a U, less its J, for each shell below, from its own orbitals and occupations by ACBN0, self-consistently in PBEsol, without spin or spin–orbit coupling and with no atom moved."], "by_quantity": ["band gap: PBEsol with ACBN0's U's"], "in_general": "ACBN0 gives most anions' p shells and most metals' filled or filling d shells a U, from their Hartree–Fock energy, self-consistently in PBEsol without spin–orbit coupling. Its orbitals aren't orthogonalised, which can change gaps by 1 eV. A magnet starts from its ground state's order, and its orbitals' states aren't searched. On 67 crystals, four magnetic, our tests missed measured gaps by 0.5 eV on average, and by up to 2.4. Octopus calculates the U's and the bands, and Quantum ESPRESSO checks the gap with the same U's. Our own scripts read the gaps from them.", "caveats": ["Real crystals have S and Se mixed at random. This is an ordered model, with S on one side of each layer and Se on the other."]}, "notes": ["Octopus calculated a U, less its J, for each shell below, from its own orbitals and occupations by ACBN0, self-consistently in PBEsol, without spin or spin–orbit coupling and with no atom moved.", "The band edges were sought on the k-mesh, and at the ground state's own edges and nearest valleys."], "structure": {"cell": {"a": 3.731, "c": 6.029}, "sites": [["Zr", "1a", 0, 0, 0], ["Se", "1b", "1/3", "2/3", 0.2686], ["S", "1c", "2/3", "1/3", 0.7697]], "relaxed_in": "r²SCAN+rVV10", "starting_structure": "a calculated one from the Materials Project"}, "values": {"band_gap_by_ACBN0_in_eV": 0.79, "mean_U_of_the_most_electronegative_anion's_p_shell_by_ACBN0_in_eV": 1.9}, "notes_on_the_results": {"notes": ["Hubbard U: Zr 4d 1.16, S 3p 1.90 and Se 4p 1.54 eV. No other shell gets one. A state counts towards a U by its share on that shell, so the U is smaller, often by half, where the shell's band mixes with another.", "Band gap: those U's give 0.79 eV (Quantum ESPRESSO, which checks it, gives 0.80 eV). It is indirect, and the least direct one is 1.40 eV. In plain PBEsol, on the same structure, the gap is 0.49 eV."]}, "run_times": {"this_calculation": ["Octopus, PBEsol ACBN0 self-consistent DFT+U ground state with a second run without U (3 atoms, 4×4×4 k-mesh, 22×22×36 real-space grid): 1.9 min on 16 vCPUs (AMD EPYC)."]}}